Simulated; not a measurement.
{"formula": "Rb2PoCl4", "space_group": "I4/mmm", "property": "refractive index and optical absorption", "method": {"name": "r²SCAN+rVV10 by independent particles, moved to HSE06's gap, without excitons, local fields, phonons or spin–orbit coupling", "program": "dft", "known_error": "In our tests on 54 crystals with direct gaps over 1.2 eV, it missed the refractive index measured below the gap by 3% on average, while Abbe numbers were about a quarter too high, and absorption near the edge was often only half the measured."}, "notes": ["If p, d or f levels of Po form a band edge, spin–orbit coupling mixes them, which can brighten a weak or forbidden transition, though not one that parity forbids, and can shrink the spread between polarisations.", "The onsets share the error of HSE06's gap. In our tests on 150 semiconductors to which it gave 1 to 4 eV, HSE06 missed the measured gap by 0.3 eV on average, and was up to about 1 eV too narrow in ionic ones.", "Coordinates of k are in the reciprocal axes of the conventional cell.", "The remaining notes are on the crystal's structure and ground state.", "Rough estimates, from structures that learned potentials relaxed, put some other structures of this formula higher, and DFT didn't calculate them.", "Nearly all the compounds of Po from which the hull is built are copies of like elements' compounds, so a missing competing phase is likelier than usual."], "caution": "Some of these results are doubtful; see the notes after them.", "values": {"refractive_index_at_long_wavelengths": 1.83, "electronic_permittivity": 3.34, "refractive_index_at_589_nm": 1.88, "refractive_index_at_589_nm_by_polarisation": {"across c": 1.98, "along c": 1.67}, "birefringence_at_long_wavelengths": 0.274, "birefringence_at_589_nm": 0.313, "abbe_number": 20, "onset_of_direct_absorption_at_1_per_μm_eV": 3.19, "onset_above_band_gap_eV": 0.29, "onset_of_direct_absorption_at_10_per_μm_eV": 5.08, "direct_absorption_at_589_nm_per_μm": 0, "efficiency_of_an_ideal_solar_cell_0.5_μm_thick_by_direct_absorption_percent": 2.2}, "structure": {"cell": {"a": 7.474, "c": 8.367}, "sites": [["Rb", "4d", 0, 0.5, 0.25], ["Po", "2a", 0, 0, 0], ["Cl", "8h", 0.253, 0.253, 0]], "relaxed_in": "r²SCAN+rVV10", "starting_structure": "a guess, made by putting other elements into another crystal's structure, with its cell estimated from like compounds, by learned potentials and a fit to DFT's volumes"}, "ground_state": {"method": "r²SCAN+rVV10", "program": "dft", "energy_above_hull_meV_per_atom": 49, "magnetic_order": "none"}, "notes_on_the_results": {"notes": ["Every transition is moved up by 0.67 eV, which makes the least direct gap 3.05 eV, as in HSE06. The band gap in HSE06 is 2.90 eV, and without phonons nothing is absorbed between the two.", "The transition across r²SCAN+rVV10's least direct gap, at a point near k = (0.67, 0, 0), is weak: its Kane energy 2|p|²/m is 0.06 eV, as a mean over polarisations (0.00 across c and 0.17 along c). The first transition at that point whose mean Kane energy is 1 eV or more lies 2.13 eV higher.", "Some polarisation reaches 1 per μm at 3.06 eV, and at 3.46 eV all of them do, a spread of 0.40 eV. By axis, it is first reached at 3.46 eV across c and 3.06 eV along c. In between, the strongest absorption falls back to 1.8 per μm, at 3.46 eV.", "Up to 10 eV, the mean ε₂, smoothed by 0.1 eV, has a peak of 6.3 at 5.5 eV.", "Sunlight (AM1.5G) offers 2.4 mA/cm² above the band gap of 2.90 eV, of which a film 500 nm thick on a mirror, with no reflection at its front, absorbs 0.9 by direct transitions. With only the radiative loss of a perfect absorber with that gap, a film's efficiency would be 2.2%.", "Spin–orbit coupling, which is left out, widens the least direct gap by 0.38 eV, and may move the onsets by as much.", "The remaining notes are on the crystal's structure and ground state.", "One compound that might be among its lowest competing phases, Rb₅Po₆Cl₁₆ (structure by analogy, space group P4/mbm, with 54 atoms in its primitive cell), went uncalculated, so the energy above the hull may be too low.", "Spin–orbit coupling narrows the gap in r²SCAN+rVV10 little, if at all. In our tests on such compounds of Pb, Bi or Po, that gap was typically 20 to 30% narrower than HSE06's, which may itself be too wide."]}, "run_times": {"this_property": ["HSE06 single point with band energies (7 atoms, 45 k-points, bands at 5 k-points): 16 s on 16 vCPUs (Intel Xeon).", "r²SCAN+rVV10 single point with independent-particle optics, 2 runs (7 atoms, 72 k-points): 8 s (1 k-point for the optics, 15 empty bands) and 38 s (41 empty bands, k·p interpolation between the k-points) on 4 vCPUs (AMD EPYC).", "Together these used 7.3 vCPU-minutes."]}}